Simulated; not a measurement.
{"formula": "NaLiPu2Se4", "space_group": "Cmcm", "property": "orbital make-up of the electronic states", "method": {"name": "r²SCAN+rVV10, with Löwdin's projections of the states", "program": "our DFT code", "known_error": "In our tests on 61 crystals, our DFT code and VASP agreed within 0.05 eV on a centre and 1 point on a share nine times in ten, but another choice of orbitals often changes a share by 10 to 60% of itself, and typically moves a centre by 0.1 eV, or by 0.3 for an early metal's d and 0.7 for a metal's p."}, "notes": ["Our DFT code projects the states on free atoms' orbitals, made orthogonal by Löwdin's method, and our own script averages over energy, so counts and shares are approximate.", "A shell's centre is the mean energy of the middle 80% of its filled states, over all its element's atoms, and its marks are the means around their 10% and 90% points. Its count includes its share of the bonds, so a formally empty shell has one too.", "Energies are from the valence-band top, and states are counted down to −12 eV, or −17 for Pu 6d and Se 4p. A shell may have gaps between its marks, so its centre is a mean and needn't be a level. Weight in a distant band can pull a mark far out, and the centre too.", "In reality the 5f states of Pu are much changed by spin–orbit coupling and by correlation, which are left out, so their figures are only a rough guide.", "The shares of the highest filled and the lowest empty state are means over any states that are degenerate with them. Those within 0.3 eV can differ, since a flatter band nearby can outweigh that state.", "The rest of the states lies in shells that aren't named, such as most elements' outer s, or in no orbital, as between the atoms. Most metals' empty p shells aren't projected on, so their neighbours' counts and shares take in part of that weight.", "The d shell of Pu is wide enough to take in part of the neighbours' states, so its weight in the filled states can be too high.", "These states are calculated without spin–orbit coupling, which would split Se 4p.", "The remaining notes are on the crystal's structure and ground state.", "A partly filled 5f shell has several states in r²SCAN, and a calculation can end in one that is up to 0.1 eV per atom above the lowest, with another gap and another ranking of the magnetic orders.", "r²SCAN puts the filled 5f levels of plutonium too high and the empty ones too low, so the real gap may be much wider than r²SCAN's.", "With spin–orbit coupling a gap in r²SCAN+rVV10 is usually too narrow, so it needn't be nearer the real one than the gap without.", "r²SCAN+rVV10 can choose the wrong magnetic order, or give one to a crystal that really has none."], "caution": "The crystal's structure or ground state is in some doubt; see the notes after the results.", "values": {"filled_shells": {"Pu 6d": {"electrons_per_atom": 2.1, "centre_eV": null, "lower_mark_eV": null, "upper_mark_eV": -1.6}, "Pu 5f": {"electrons_per_atom": 5.3, "centre_eV": -0.59, "lower_mark_eV": -1.9, "upper_mark_eV": -0.1}, "Se 4p": {"electrons_per_atom": 4.7, "centre_eV": -2.35, "lower_mark_eV": -3.6, "upper_mark_eV": -1.3}}, "shares_within_0.3_eV_of_the_valence_band_top_percent": {"Pu 5f": 91, "Se 4p": 7, "Pu 6d": 1, "the rest": 1}, "shares_within_0.3_eV_of_the_conduction_band_bottom_percent": {"Pu 5f": 87, "Pu 6d": 6, "Se 4p": 5, "the rest": 2}, "shares_of_the_highest_filled_state_percent": {"Pu 5f": 57, "Se 4p": 40, "Pu 6d": 1, "the rest": 2}, "shares_of_the_lowest_empty_state_percent": {"Pu 5f": 93, "Pu 6d": 3, "Se 4p": 2, "the rest": 2}}, "structure": {"cell": {"a": 4.197, "b": 13.719, "c": 14.525}, "sites": [["Na", "4c", 0, 0.1098, 0.25], ["Li", "4c", 0, 0.8452, 0.25], ["Pu", "8f", 0, 0.3672, 0.063], ["Se", "4a", 0, 0, 0], ["Se", "4c", 0, 0.4468, 0.25], ["Se", "8f", 0, 0.2679, 0.6157]], "relaxed_in": "r²SCAN+rVV10", "starting_structure": "a calculated one from the Alexandria database"}, "ground_state": {"method": "r²SCAN+rVV10", "program": "our DFT code", "energy_above_hull_meV_per_atom": 58, "magnetic_order": "antiferromagnetic"}, "notes_on_the_results": {"notes": ["Part of Pu 6d lies far down, among the s bands, which pull its lower mark down to −12.4 eV, and can pull its centre too, which comes out at −4.14 eV, so neither is given as a value.", "The remaining notes are on the crystal's structure and ground state.", "The ground state's moments on plutonium are the spins alone, without the orbital moments that spin–orbit coupling brings. The real moments on plutonium, and their order, may be quite different, or they may vanish.", "In rougher runs, whose k-points may differ, another magnetic order lies only 0.2 meV per Pu above the one that is given, and has a gap in r²SCAN+rVV10 that is about 0.3 eV narrower."]}, "run_times": {"this_property": ["Our DFT code, r²SCAN+rVV10 single point with density of states (16 atoms, 147 k-points, 784-point k-mesh for the density of states, spin-polarised): 9.6 min on 16 vCPUs (Intel Xeon)."]}}